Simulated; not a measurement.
{"formula": "Rh5Sn", "space_group": "Cmmm", "property": "electric field gradients and quadrupole couplings", "method": {"name": "r²SCAN", "program": "dft", "known_error": "In our tests on 74 crystals, 83 quadrupole couplings of various elements lay typically 10% from the measured ones, and within 25% four times in five, though small ones can be far off."}, "notes": ["The gradients are for atoms at rest. Vzz is the tensor's principal value of largest size. A site's number counts its element's sites in the structure's order.", "Spin–orbit coupling is left out, which can move the gradients at and beside Sn. In our tests it moved some heavy elements' by next to nothing, and Bi's in Bi₂Se₃ by over half."], "caution": "Some of these results are doubtful; see the notes after them.", "values": {"sites": {"Rh1": {"Vzz_1e21_V_per_m2": -2.6, "asymmetry": 0.09, "Vzz_axis": "along b"}, "Rh2": {"Vzz_1e21_V_per_m2": 1.6, "asymmetry": 0.18, "Vzz_axis": "along c"}, "Rh3": {"Vzz_1e21_V_per_m2": -2.3, "asymmetry": 0.35, "Vzz_axis": "along c"}, "Sn": {"Vzz_1e21_V_per_m2": 1.58, "asymmetry": 0.63}}}, "structure": {"cell": {"a": 3.874, "b": 11.639, "c": 3.894}, "sites": [["Rh", "2a", 0, 0, 0], ["Rh", "4i", 0, 0.328, 0], ["Rh", "4j", 0, 0.1698, 0.5], ["Sn", "2c", 0.5, 0, 0.5]], "relaxed_in": "r²SCAN", "starting_structure": "a calculated one from the Alexandria database"}, "ground_state": {"method": "r²SCAN", "program": "dft", "energy_above_hull_meV_per_atom": 36, "magnetic_order": "none"}, "notes_on_the_results": {"notes": ["By Löwdin's projections, Rh1's d orbitals hold 8.33 electrons, and dxy + dx²−y² − (dxz + dyz)/2 − dz² is +0.09, with z along the axis of Vzz; Rh2's d orbitals hold 8.24 electrons, and dxy + dx²−y² − (dxz + dyz)/2 − dz² is 0.00, with z along the axis of Vzz; Rh3's d orbitals hold 8.25 electrons, and dxy + dx²−y² − (dxz + dyz)/2 − dz² is +0.03, with z along the axis of Vzz. These counts move charge from anions to cations, so they compare only between sites with like neighbours, and to about 0.03 electron. A positive imbalance makes Vzz more positive, but uneven p orbitals, which aren't counted, often outweigh it.", "At Sn, a coarser mesh of k-points may change the gradient by up to a quarter, or by 0.04 × 10²¹ V/m² where it is small."]}, "run_times": {"this_property": ["r²SCAN single point with electric field gradients (6 atoms, 4,500 k-points): 18 s on 16 vCPUs (AMD EPYC).", "r²SCAN single point with electric field gradients (6 atoms, 2,112 k-points): 22 s on 4 vCPUs (AMD EPYC).", "r²SCAN single point (6 atoms, 972 k-points): 17 s on 4 vCPUs (AMD EPYC).", "Together these used 7.4 vCPU-minutes."]}}